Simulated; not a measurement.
{"material": "amorphous SiO₂/largely crystalline HfO₂ with an oxide layer of 50% Al and 50% Tc", "family": "dipole layers between amorphous silica and largely crystalline hafnia", "design": {"dopant": "Tc", "codopant": "Al", "share": 50}, "added_cations_1e14_per_cm2": {"Al": 3.63, "Tc": 3.63}, "method": "Learned potentials made this structure. NEP89 quenched the two films, and PET-MAD relaxed them, and then, with every mass set to 25 u, melted the middle of the stack at 5000 K, held it at 3200 K for 4.5 ps, cooled it to 1400 K in 9 ps and then to 100 K, and relaxed it. r²SCAN at 500 eV (PAW, Γ point, dipole correction) then relaxed it for up to 12 steps, towards 0.12 eV/Å. Atoms tagged 0 stayed where the potentials put them, and those tagged 2 moved as one body. The undoped stacks' and crystalline oxides' values were calculated beforehand in the DFT code, with the same PAW files. A threshold shift is the vacuum step of a blank, which is the same stack with a layer of HfO₂, less this stack's. In trials with Tc alone, no chain of bonds joined the silica to the hafnia in 8 of 11 cells. The shift of such a cell is that of two separate faces with the oxide between them, and not of a bonded gate stack.", "check_against_measurements": "This method missed its check: for six elements, differences between mean shifts were 0.32 V off, where 0.25 was allowed and predicting no change gives 0.44. That supports a large change's direction, and not its size. The other quantities are unchecked. Measured with Al alone, in other stacks: +40 mV for each 10¹⁴/cm² (Suarez-Segovia et al., IEEE Electron Device Letters), and +0.12 V for 0.56 nm of its oxide (Zheng et al., IEEE Transactions on Electron Devices, 2022). No measured shift was compared for Tc.", "limits": "There is no silicon channel, gate metal or fixed charge, and the layer was put at the interface by hand. The potentials have no explicit long-range electrostatics. PET-MAD's energies favour large dipoles more than r²SCAN's do, so it probably exaggerates differences between layers. The slab's free faces can set its gap. The melt's height is fixed by an assumed volume for each oxide, which the added thickness mostly repeats.", "note": "This is one small glass. Its step scatters from glass to glass by 0.6 to 1.2 V, depending on the layer, so only the mean of many is a prediction. A state's shares are as the DFT code divides it among the atoms, and another division would give other shares.", "zero_of_the_shifts": "The blank only adds HfO₂ to HfO₂, which should shift nothing, yet its vacuum step lies 0.26 ± 0.05 V from that of the stack with no layer, for an unknown cause. So the zero of these shifts is unsure by about that much, and those from the blank were mostly more negative than the measured ones.", "r2SCAN": {"vacuum_step_hafnia_less_silica_eV": -1.338, "slab_gap_eV": 1.718, "highest_filled_state_shares": {"Si": 0.0, "O": 0.94, "Hf": 0.05, "Al": 0.0, "Tc": 0.0}, "lowest_empty_state_shares": {"Si": 0.0, "O": 0.5, "Hf": 0.02, "Al": 0.01, "Tc": 0.48}, "threshold_shift_V": -0.202, "largest_force_left_eV_per_angstrom": 0.092, "dopants": {"Al": {"effective_coordination_number": 4.37, "oxygen_bond_angstrom": 1.815, "share_of_its_oxygens_on_Si": 0.06, "share_of_its_oxygens_on_Hf": 0.75}, "Tc": {"effective_coordination_number": 3.87, "oxygen_bond_angstrom": 1.719, "share_of_its_oxygens_on_Si": 0.0, "share_of_its_oxygens_on_Hf": 0.44}}, "Si_O_Si_bridges": 47, "oxygens_on_one_Si": 2, "O_O_bonds": 0}, "structure_from_the_learned_potentials": {"cell_angstrom": [10.5, 10.5, 31.0], "elements": "Si O Si O O O O Si Si Si O Si Si O O O O O Si O O O Si Si O O Si O O Si Si O Si O O O O O Si O O Si O O O O O Si Si O O O O Si Si O O O O O O Si Si O O O O Si O Si O O O Hf Hf O Hf Hf O Hf Hf O O O O O O O O O Hf Hf Hf O O O O O O O Hf Hf Hf Hf O O O O Hf O O O Hf O O Hf O O O O O Hf O O O O O Hf O O O O Hf O Hf Hf Hf Hf O O O O O Hf Al O O O O Al O O O O Tc O O O Tc O Tc O O O O Al O Al O O O Tc", "tags": "1111100100001101100111010101011000010011100001010010110000011100101110112221112112112111112221111212111212121111121222121121221211121111121112211111111111111111111111111111", "positions_angstrom": [[6.391, 6.767, 9.851], [10.083, 9.461, 12.444], [1.808, 4.491, 10.783], [3.423, 1.294, 12.293], [7.247, 0.247, 10.069], [4.228, 0.771, 6.2], [3.615, 0.023, 8.554], [10.05, 6.156, 10.289], [8.544, 1.323, 6.316], [1.654, 8.799, 6.82], [7.317, 7.693, 6.297], [6.32, 3.353, 6.352], [7.724, 4.405, 11.145], [7.213, 3.203, 10.192], [10.498, 6.438, 8.741], [6.776, 5.746, 11.073], [9.116, 4.846, 10.461], [3.289, 8.769, 6.651], [4.272, 9.977, 7.17], [6.687, 8.298, 10.091], [0.676, 1.16, 12.389], [10.088, 9.917, 16.675], [1.027, 1.058, 6.031], [5.843, 2.976, 9.381], [3.034, 5.487, 8.217], [4.928, 1.961, 10.245], [7.544, 6.204, 6.94], [9.328, 7.413, 11.0], [8.376, 9.32, 8.18], [4.927, 1.209, 11.7], [7.516, 2.222, 13.201], [3.107, 3.1, 7.326], [0.102, 6.146, 7.161], [7.594, 2.522, 5.767], [7.888, 10.376, 5.9], [8.581, 1.234, 12.463], [9.104, 5.886, 6.633], [1.35, 9.315, 8.362], [1.993, 1.662, 11.639], [9.736, 0.3, 10.202], [0.86, 5.742, 11.142], [2.081, 4.222, 7.861], [1.308, 1.248, 7.637], [0.946, 4.78, 6.854], [2.177, 1.953, 5.253], [1.799, 3.259, 11.786], [8.712, 1.345, 7.96], [6.7, 9.555, 11.053], [7.343, 9.203, 6.9], [6.665, 4.953, 6.359], [5.999, 1.877, 12.707], [1.139, 9.95, 5.773], [5.289, 10.127, 11.573], [4.024, 5.499, 9.473], [8.544, 0.18, 9.084], [5.803, 9.532, 7.292], [6.145, 2.661, 7.83], [0.892, 7.412, 6.512], [7.179, 6.339, 8.518], [7.819, 3.762, 12.646], [1.449, 3.844, 9.315], [9.849, 0.44, 11.851], [2.012, 0.276, 8.748], [4.918, 3.121, 5.515], [3.284, 5.13, 10.846], [10.025, 1.533, 5.671], [1.91, 0.985, 10.171], [9.047, 8.234, 12.391], [5.142, 4.397, 9.238], [3.613, 2.255, 6.026], [4.794, 6.882, 9.599], [7.6, 9.001, 12.294], [1.995, 9.665, 23.898], [9.001, 7.993, 25.028], [0.262, 5.557, 23.42], [0.366, 8.828, 21.598], [8.926, 2.61, 22.858], [9.99, 4.244, 20.389], [9.011, 4.567, 23.926], [1.978, 2.558, 18.723], [5.792, 8.249, 21.494], [7.252, 6.748, 25.156], [0.245, 7.134, 16.432], [7.383, 8.633, 16.848], [5.5, 1.601, 24.602], [8.114, 7.793, 19.41], [8.945, 10.204, 20.179], [7.294, 6.424, 21.466], [3.391, 6.089, 21.489], [7.285, 1.224, 22.579], [3.742, 0.266, 24.435], [7.244, 0.265, 24.447], [5.499, 8.002, 25.022], [7.739, 0.509, 18.087], [3.761, 3.612, 22.459], [8.746, 3.21, 17.209], [0.23, 1.055, 22.551], [3.754, 9.188, 25.738], [3.88, 8.923, 21.752], [9.002, 1.597, 24.618], [6.953, 6.054, 19.454], [7.297, 1.171, 20.108], [1.546, 7.915, 17.731], [3.762, 5.56, 23.418], [10.435, 6.044, 21.363], [2.001, 1.601, 24.6], [6.397, 2.495, 18.582], [1.99, 7.094, 23.222], [0.472, 0.249, 20.552], [3.715, 1.101, 22.604], [3.426, 4.016, 19.091], [5.221, 7.214, 19.894], [2.033, 2.648, 22.802], [5.512, 4.574, 23.915], [2.402, 1.586, 16.862], [0.241, 0.263, 24.445], [5.492, 7.093, 23.216], [3.752, 6.746, 25.159], [5.42, 2.128, 20.866], [0.247, 9.183, 25.747], [0.018, 1.966, 15.844], [3.951, 0.343, 20.739], [7.241, 9.186, 25.747], [9.154, 5.054, 15.065], [2.011, 4.571, 23.917], [0.252, 6.742, 25.165], [7.27, 3.726, 22.404], [7.267, 5.558, 23.418], [5.135, 0.89, 16.416], [2.521, 6.978, 19.304], [8.989, 2.336, 20.753], [5.501, 9.666, 23.886], [8.896, 9.312, 18.299], [0.558, 1.048, 18.678], [6.81, 1.724, 16.717], [9.028, 7.963, 21.322], [5.555, 2.726, 22.87], [1.998, 7.997, 25.027], [1.244, 5.84, 14.274], [2.255, 9.811, 20.21], [0.243, 3.635, 22.323], [9.005, 7.09, 23.22], [8.995, 9.661, 23.901], [2.2, 7.902, 21.216], [10.194, 6.563, 14.89], [5.158, 8.163, 15.24], [1.425, 0.011, 14.784], [0.689, 4.02, 18.946], [7.589, 2.04, 14.817], [4.977, 3.135, 19.436], [5.842, 10.15, 20.396], [2.973, 6.699, 16.477], [8.028, 5.877, 17.386], [0.161, 8.596, 18.953], [5.699, 8.152, 16.819], [6.466, 4.022, 16.096], [1.824, 4.16, 16.476], [1.959, 1.937, 20.759], [0.876, 0.582, 16.247], [9.253, 7.358, 13.706], [8.094, 4.519, 16.358], [2.337, 9.647, 17.149], [8.345, 4.717, 19.59], [5.65, 6.549, 17.452], [4.745, 9.221, 17.809], [3.921, 5.765, 19.819], [3.799, 4.731, 14.688], [3.725, 0.348, 17.344], [7.53, 8.955, 22.026], [3.852, 1.308, 18.899], [5.495, 4.768, 19.902], [2.467, 5.358, 15.476]]}, "structure_after_r2SCAN": {"cell_angstrom": [10.5, 10.5, 31.0], "elements": "Si O Si O O O O Si Si Si O Si Si O O O O O Si O O O Si Si O O Si O O Si Si O Si O O O O O Si O O Si O O O O O Si Si O O O O Si Si O O O O O O Si Si O O O O Si O Si O O O Hf Hf O Hf Hf O Hf Hf O O O O O O O O O Hf Hf Hf O O O O O O O Hf Hf Hf Hf O O O O Hf O O O Hf O O Hf O O O O O Hf O O O O O Hf O O O O Hf O Hf Hf Hf Hf O O O O O Hf Al O O O O Al O O O O Tc O O O Tc O Tc O O O O Al O Al O O O Tc", "tags": "1111100100001101100111010101011000010011100001010010110000011100101110112221112112112111112221111212111212121111121222121121221211121111121112211111111111111111111111111111", "positions_angstrom": [[6.373, 6.798, 9.827], [10.062, 9.489, 12.443], [1.79, 4.522, 10.785], [3.408, 1.292, 12.296], [7.242, 0.271, 10.054], [4.228, 0.771, 6.2], [3.615, 0.023, 8.554], [10.025, 6.18, 10.268], [8.544, 1.323, 6.316], [1.654, 8.799, 6.82], [7.317, 7.693, 6.297], [6.32, 3.353, 6.352], [7.693, 4.448, 11.093], [7.178, 3.224, 10.177], [10.498, 6.438, 8.741], [6.744, 5.785, 11.058], [9.068, 4.887, 10.391], [3.289, 8.769, 6.651], [4.272, 9.977, 7.17], [6.663, 8.328, 10.063], [0.641, 1.222, 12.336], [10.086, 9.963, 16.311], [1.027, 1.058, 6.031], [5.812, 2.978, 9.371], [3.034, 5.487, 8.217], [4.897, 1.953, 10.22], [7.544, 6.204, 6.94], [9.32, 7.476, 10.921], [8.376, 9.32, 8.18], [4.903, 1.221, 11.681], [7.523, 2.265, 13.075], [3.107, 3.1, 7.326], [0.102, 6.146, 7.161], [7.594, 2.522, 5.767], [7.888, 10.376, 5.9], [8.555, 1.259, 12.335], [9.104, 5.886, 6.633], [1.35, 9.315, 8.362], [1.992, 1.684, 11.624], [9.756, 0.265, 10.168], [0.791, 5.727, 11.164], [2.081, 4.222, 7.861], [1.308, 1.248, 7.637], [0.946, 4.78, 6.854], [2.177, 1.953, 5.253], [1.85, 3.285, 11.782], [8.712, 1.345, 7.96], [6.68, 9.58, 11.028], [7.343, 9.203, 6.9], [6.665, 4.953, 6.359], [5.99, 1.924, 12.645], [1.139, 9.95, 5.773], [5.277, 10.144, 11.567], [4.008, 5.525, 9.476], [8.544, 0.18, 9.084], [5.803, 9.532, 7.292], [6.145, 2.661, 7.83], [0.892, 7.412, 6.512], [7.179, 6.339, 8.518], [7.824, 3.811, 12.584], [1.45, 3.86, 9.32], [9.845, 0.453, 11.804], [2.012, 0.276, 8.748], [4.918, 3.121, 5.515], [3.238, 5.223, 10.843], [10.025, 1.533, 5.671], [1.914, 0.998, 10.164], [9.026, 8.263, 12.324], [5.099, 4.394, 9.264], [3.613, 2.255, 6.026], [4.783, 6.905, 9.559], [7.582, 9.026, 12.263], [1.815, 9.881, 23.501], [8.821, 8.21, 24.631], [0.082, 5.773, 23.023], [0.198, 9.069, 21.259], [8.753, 2.836, 22.471], [9.86, 4.443, 19.986], [8.831, 4.784, 23.529], [1.821, 2.761, 18.32], [5.63, 8.43, 21.078], [7.072, 6.965, 24.759], [0.311, 7.149, 16.147], [7.401, 8.912, 16.329], [5.32, 1.818, 24.206], [7.947, 8.027, 18.982], [8.822, 10.393, 19.818], [7.102, 6.658, 21.05], [3.262, 6.315, 21.107], [7.118, 1.434, 22.17], [3.562, 0.482, 24.038], [7.064, 0.482, 24.05], [5.319, 8.218, 24.625], [7.594, 0.668, 17.772], [3.58, 3.832, 22.064], [8.729, 3.284, 17.067], [0.061, 1.291, 22.172], [3.574, 9.404, 25.341], [3.721, 9.12, 21.364], [8.822, 1.814, 24.222], [6.822, 6.276, 19.015], [7.142, 1.352, 19.788], [1.452, 8.122, 17.416], [3.582, 5.776, 23.022], [10.291, 6.263, 20.964], [1.821, 1.818, 24.204], [6.256, 2.686, 18.273], [1.81, 7.311, 22.825], [0.316, 0.472, 20.184], [3.515, 1.318, 22.212], [3.246, 4.194, 18.8], [5.07, 7.416, 19.447], [1.852, 2.866, 22.414], [5.332, 4.79, 23.518], [2.297, 1.773, 16.471], [0.061, 0.48, 24.048], [5.312, 7.31, 22.819], [3.572, 6.963, 24.762], [5.237, 2.33, 20.509], [0.067, 9.4, 25.35], [-0.076, 2.024, 15.415], [3.794, 0.535, 20.369], [7.061, 9.403, 25.35], [9.424, 4.934, 14.838], [1.831, 4.788, 23.52], [0.072, 6.959, 24.768], [7.087, 3.938, 22.019], [7.087, 5.774, 23.021], [5.015, 1.134, 16.029], [2.389, 7.173, 18.948], [8.846, 2.542, 20.37], [5.321, 9.883, 23.489], [8.809, 9.528, 17.922], [0.427, 1.2, 18.263], [6.694, 1.903, 16.446], [8.871, 8.197, 20.924], [5.368, 2.949, 22.492], [1.818, 8.213, 24.63], [1.411, 6.013, 13.978], [2.088, 10.022, 19.849], [0.065, 3.864, 21.934], [8.825, 7.307, 22.823], [8.815, 9.877, 23.504], [2.02, 8.117, 20.844], [10.297, 6.53, 14.63], [5.209, 8.332, 14.73], [1.46, 0.063, 14.485], [0.498, 4.194, 18.484], [7.661, 2.09, 14.67], [4.812, 3.332, 19.082], [5.674, 10.35, 20.018], [3.064, 7.024, 16.166], [8.184, 6.0, 17.02], [0.03, 8.734, 18.642], [5.745, 8.358, 16.31], [6.602, 4.187, 15.728], [2.136, 4.394, 16.189], [1.75, 2.169, 20.357], [0.829, 0.696, 15.887], [9.204, 7.305, 13.58], [8.243, 4.577, 16.094], [2.304, 9.838, 16.864], [8.189, 4.935, 19.284], [5.775, 6.77, 16.99], [4.788, 9.411, 17.294], [3.792, 5.976, 19.445], [4.044, 5.141, 14.382], [3.643, 0.562, 16.97], [7.356, 9.171, 21.623], [3.715, 1.505, 18.53], [5.357, 4.983, 19.433], [2.668, 5.641, 15.18]]}, "run_times": ["melt and quench of 2 cells with the learned potential PET-MAD, 64 runs (172 atoms): 3,551 to 6,414 s each on 4 vCPUs (AMD EPYC, Intel Xeon).", "r²SCAN relaxation, 128 runs (172 atoms): 168 to 1,793 s each on 16 vCPUs (AMD EPYC, Intel Xeon).", "HSE06 single point, 2 runs (172 atoms): 1,101 to 1,253 s each on 16 vCPUs (AMD EPYC, Intel Xeon)."]}